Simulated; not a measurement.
{"formula": "RbCoTiS3", "space_group": "P2_1/m", "property": "orbital make-up of the electronic states", "method": {"name": "r²SCAN, with Löwdin's projections of the states", "program": "our DFT code", "known_error": "In our tests on 61 crystals, our DFT code and VASP agreed within 0.05 eV on a centre and 1 point on a share nine times in ten, but another choice of orbitals often changes a share by 10 to 60% of itself, and typically moves a centre by 0.1 eV, or by 0.3 for an early metal's d and 0.7 for a metal's p."}, "notes": ["Our DFT code projects the states on free atoms' orbitals, made orthogonal by Löwdin's method, and our own script averages over energy, so counts and shares are approximate.", "A shell's centre is the mean energy of the middle 80% of its filled states, over all its element's atoms, and its marks are the means around their 10% and 90% points. Its count includes its share of the bonds, so a formally empty shell has one too.", "Energies are from the valence-band top, and states are counted down to −12 eV, or −17 for Rb 4p, Ti 3d and S 3p. A shell may have gaps between its marks, so its centre is a mean and needn't be a level. Weight in a distant band can pull a mark far out, and the centre too.", "The shares of the highest filled and the lowest empty state are means over any states that are degenerate with them. Those within 0.3 eV can differ, since a flatter band nearby can outweigh that state.", "The rest of the states lies in shells that aren't named, such as most elements' outer s, or in no orbital, as between the atoms. Most metals' empty p shells aren't projected on, so their neighbours' counts and shares take in part of that weight.", "These states are calculated without spin–orbit coupling, which would split Rb 4p.", "The remaining notes are on the crystal's structure and ground state.", "r²SCAN's large moments can open a gap in a chalcogenide or pnictide of Fe, Co or Ni that is really a metal, as FeSe is, though a real gap may also be over twice as wide.", "r²SCAN can choose the wrong magnetic order, or give one to a crystal that really has none.", "r²SCAN puts the magnetic metals Cr, Fe and Co too low in energy beside many of their compounds, so this crystal's energy above the hull may be too high."], "structure": {"cell": {"a": 8.586, "b": 3.585, "c": 9.344, "beta": 115.17}, "sites": [["Rb", "2e", 0.2372, 0.25, 0.2536], ["Co", "2e", 0.0787, 0.25, 0.611], ["Ti", "2e", 0.6872, 0.25, 0.1586], ["S", "2e", 0.1278, 0.25, 0.8652], ["S", "2e", 0.5216, 0.25, 0.8628], ["S", "2e", 0.7857, 0.25, 0.4427]], "relaxed_in": "r²SCAN", "starting_structure": "a calculated one from the Alexandria database"}, "values": {"filled_shells": {"Rb 4p": {"electrons_per_atom": 6.0, "centre_eV": -11.73, "lower_mark_eV": -12.3, "upper_mark_eV": -11.5}, "Co 3d": {"electrons_per_atom": 7.6, "centre_eV": -2.49, "lower_mark_eV": -4.9, "upper_mark_eV": -0.7}, "Ti 3d": {"electrons_per_atom": 2.7, "centre_eV": -3.11, "lower_mark_eV": null, "upper_mark_eV": -0.7}, "S 3p": {"electrons_per_atom": 4.8, "centre_eV": -3.62, "lower_mark_eV": -5.4, "upper_mark_eV": -1.4}}, "shares_within_0.3_eV_of_the_valence_band_top_percent": {"Co 3d": 41, "S 3p": 28, "Ti 3d": 26, "the rest": 5}, "shares_within_0.3_eV_of_the_conduction_band_bottom_percent": {"Ti 3d": 60, "Co 3d": 23, "S 3p": 10, "the rest": 7}, "shares_of_the_highest_filled_state_percent": {"Ti 3d": 34, "S 3p": 34, "Co 3d": 27, "the rest": 5}, "shares_of_the_lowest_empty_state_percent": {"Ti 3d": 73, "Co 3d": 8, "S 3p": 8, "the rest": 10}}, "ground_state": {"method": "r²SCAN", "program": "our DFT code", "energy_above_hull_meV_per_atom": 1, "magnetic_order": "antiferromagnetic"}, "notes_on_the_results": {"notes": ["Part of Ti 3d lies far down, among the s bands, which pull its lower mark down to −7.7 eV, so that isn't given as a value.", "The highest energy at which Rb 4p holds most of the states is −11.38 eV, and the next band begins 5.20 eV above that.", "The remaining notes are on the crystal's structure and ground state.", "Against the structure on which the magnetic orders were first compared, the lowest one's relaxation shifts atoms by up to 0.09 Å."]}, "run_times": {"this_property": ["Our DFT code, r²SCAN single point with density of states (12 atoms, 128 k-points, 784-point k-mesh for the density of states, spin-polarised): 3.6 min on 16 vCPUs (Intel Xeon)."]}}